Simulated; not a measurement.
{"formula": "BiMn2O5", "space_group": "Pbam", "property": "relaxed structure and ground state", "method": {"name": "vdW-DF2", "program": "VASP 6.6.1", "in_general": "The crystal is relaxed with density functional theory in VASP, a plane-wave PAW code, using vdW-DF2, a nonlocal van der Waals functional, with spin. DFT starts from a learned potential's guess (PET-MAD or PET-OMat) where that lies near the starting structure, and from the starting structure too where the guess goes far. A few collinear magnetic orders are tried wherever a moment survives, and the relaxation keeps the starting symmetry unless such an order lowers it. All this is at 0 K, for perfectly ordered crystals, without zero-point energy, spin–orbit coupling or a Hubbard U. VASP gives the energies, forces and stresses, and our own optimiser moves the atoms and the cell, with the stress corrected for the finite cutoff.", "caveats": ["Spin–orbit coupling, which is left out, may narrow or close this gap. In our tests on 266 insulators with bismuth, pooled over methods from PBE and r²SCAN to hybrids and G₀W₀, it took 0.45 eV off the gap in the median, and up to 1.7.", "This functional's exchange is a GGA's, which makes a magnetic insulator's gap far too narrow, or closes it. In our test rev-vdW-DF2 gave NiCl₂ 1.0 eV, where HSE06 gave 4.2."]}, "notes": ["This functional's exchange is a GGA's, which makes a magnetic insulator's gap far too narrow, or closes it. In our test rev-vdW-DF2 gave NiCl₂ 1.0 eV, where HSE06 gave 4.2."], "structure": {"cell": {"a": 7.747, "b": 8.753, "c": 5.878}, "sites": [["Bi", "4g", 0.1575, 0.3329, 0], ["Mn", "4e", 0, 0, 0.2614], ["Mn", "4h", 0.0992, 0.6469, 0.5], ["O", "4f", 0, 0.5, 0.2868], ["O", "4g", 0.1527, 0.0544, 0], ["O", "4h", 0.1469, 0.0714, 0.5], ["O", "8i", 0.1094, 0.7978, 0.2558]], "relaxed_in": "vdW-DF2", "starting_structure": "a measured one from the Crystallography Open Database", "before_relaxation": {"space_group": "Pbam", "cell": {"a": 7.54, "b": 8.534, "c": 5.766}, "sites": [["Bi", "4g", 0.1597, 0.3357, 0], ["Mn", "4e", 0, 0, 0.262], ["Mn", "4h", 0.093, 0.646, 0.5], ["O", "4f", 0, 0.5, 0.281], ["O", "4g", 0.147, 0.075, 0], ["O", "4h", 0.147, 0.082, 0.5], ["O", "8i", 0.114, 0.824, 0.25]]}}, "values": {"volume_Å3_per_atom": 12.46, "density_g_per_cm3": 6.65, "formation_energy_eV_per_atom": -1.887, "band_gap_eV": 0.82, "least_direct_gap_eV": 0.83, "magnetic_order": "antiferromagnetic", "net_spin_moment_μB_per_formula_unit": 0.0, "largest_atomic_spin_moment_μB": 3.04}, "measured": ["Measured at an unlisted temperature: a = 7.540 Å, b = 8.534 Å and c = 5.766 Å (Niizeki and Wachi, Zeitschrift für Kristallographie 127, 173, 1968; COD 9008146). The relaxed volume is 7.4% larger. In the measured cell, the relaxed fractional coordinates put every atom within 0.23 Å of its measured place. One Mn atom's nearest neighbours in the measured crystal include O at 1.73 Å, and in the relaxed one those two lie 1.96 Å apart."], "notes_on_the_results": {"notes": ["Relaxed BiMn₂O₅: space group Pbam, 32 atoms in the primitive cell, 12.46 Å³ per atom, 6.65 g/cm³", "Neighbours: Bi has 8 O at 2.37 to 2.80 Å. Mn1 has 6 O (2 at 1.91, 2 at 1.96 and 2 at 2.00 Å) [MnO₆ octahedron, angles 79 to 98°]. Mn2 has 5 O (4 at 1.95 and 1 at 2.08 Å) [MnO₅ square pyramid]. O1 and O2 have 2 Mn at 1.95 to 2.00 Å (100 to 101° apart) and 2 Bi at 2.43 to 2.54 Å. O3 has 3 Mn (2 at 1.91 and 1 at 2.08 Å). O4 has 2 Mn at 1.95 and 1.96 Å (125° apart) and 2 Bi at 2.37 and 2.80 Å. The shortest Mn–Mn distance is 2.81 Å, Bi–Mn 3.40 Å and Bi–Bi 3.81 Å.", "DFT ends in this structure both from the starting structure and from a learned potential's guess.", "Formation energy: −1.887 eV per atom, from rhombohedral Bi (space group R-3m), antiferromagnetic γ-Mn (space group I4/mmm, not its usual form) and O₂ molecules.", "Magnetism: antiferromagnetic, with no net moment. Spins are parallel out to 2.81 Å, and opposed in all of the Mn2–Mn2 pairs at 3.00 Å and in all of the Mn1–Mn1 pairs at 3.07 Å. The moments within atomic spheres, whose radii are about 0.4 of each atom's shortest bond and so grow with it, are Mn1 ±2.27; Mn2 ±3.04 and ±3.01; O3 ±0.04; O4 0.00 μB.", "This is the lowest state found from 33 collinear starts. On the structure relaxed from parallel spins, rougher runs with fewer k-points give the states these energies in meV per Mn, by the share of pairs that are opposed: this order (none of Mn1–Mn1 at 2.84 Å, all of Mn2–Mn2 at 3.00 Å, all of Mn1–Mn1 at 3.07 Å, all of Mn1–Mn2 at 3.69 Å and half of Mn2–Mn2 at 4.28 Å), −53; all of Mn1–Mn1 at 2.84 Å, all of Mn2–Mn2 at 3.00 Å, none of Mn1–Mn1 at 3.07 Å, half of Mn1–Mn2 at 3.69 Å and none of Mn2–Mn2 at 4.28 Å, −42; all of Mn1–Mn1 at 2.84 Å, all of Mn2–Mn2 at 3.00 Å, none of Mn1–Mn1 at 3.07 Å, half of Mn1–Mn2 at 3.69 Å and all of Mn2–Mn2 at 4.28 Å, −41; parallel, 0. With each relaxed and with the full k-points, this state lies 60 meV per Mn below parallel spins. The list leaves out further states, from −41 up.", "Band gap (vdW-DF2): 0.82 eV, indirect. The least direct gap is 0.83 eV. That is in the zone of the magnetic cell, which is twice as large as the crystal's primitive cell and folds its bands. Spin–orbit coupling, which is left out, may narrow or close this gap. In our tests on 266 insulators with bismuth, pooled over methods from PBE and r²SCAN to hybrids and G₀W₀, it took 0.45 eV off the gap in the median, and up to 1.7."]}, "run_times": {"this_calculation": ["The learned potential PET-OMat, first guess at the structure, which DFT may not use (32 atoms): 13 s on 4 vCPUs (AMD EPYC).", "VASP, vdW-DF2 single point, 42 runs (spin-polarised): from 2.9 min (32 atoms, 24 k-points, light settings) to 52 min (64 atoms, 36 k-points) on 32 vCPUs, summing to 7.2 h.", "The learned potential PET-OMat, finite-difference Hessian to precondition DFT's relaxation, 5 runs: from 12 s (32 atoms) to 24 s (64 atoms) on 4 vCPUs (AMD EPYC), summing to 85 s.", "VASP, vdW-DF2 relaxation, 5 runs (spin-polarised): from 21 min (32 atoms, 24 k-points, 6 steps) to 95 min (64 atoms, 16 k-points, 6 steps) on 32 vCPUs, summing to 3.6 h.", "VASP, vdW-DF2 single point with band energies (64 atoms, 36 k-points, bands at 70 k-points, spin-polarised): 8.4 h on 32 vCPUs (Intel Xeon).", "Together these used 614 vCPU-hours."]}}